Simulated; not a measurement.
{"fragment": "Mo(cyclo[CCHCHCHCH])Cp", "formula": "MoC10H9", "abbreviations": {"Cp": "cyclopentadienyl, C5H5"}, "face": "β-Mo₂N(001)", "about": "Part of a network of reactions for the thermal atomic layer deposition of Mo2N on itself. The slab was cut from the crystal at rev-vdW-DF2's lattice (a = 4.244, c = 7.987 Å), and is 10.3 Å thick, with its lowest 67% of atoms held and Mo and N outermost. In rev-vdW-DF2 it had the lowest surface energy of 12 endings with the film's own formula, of 8 low-index faces that aren't polar, each in its smallest cell. In rev-vdW-DF2's tests of this slab with Cl, CO and an adatom, a finer k-mesh than the energies' moved an energy of adsorption by up to 0.03 eV (1.3%), a wider cell (where the site was the same) by 0.01 eV (0.4%), and more held layers by 0.01 eV (0.6%), where the percentages are of those energies' mean size. In rev-vdW-DF2 3.5% of the bulk crystal's phonon modes are imaginary, down to 125i cm⁻¹, so it may distort, though this slab didn't. By that functional's static energies this ending would take up more N wherever the film is stable, so a lone fragment here binds to a face that would probably be partly covered. Vibrations are taken on a rigid slab, so by the reduced mass the stretch of a bond to one of its N, other than H's, can be a quarter or more too low. The film is taken to be this form of the crystal, though it may grow in another, or be amorphous.", "method": "Plane-wave PAW DFT. rev-vdW-DF2 made the structures and vibrations, from starts that learned potentials proposed, and r²SCAN+rVV10, optB88-vdW and RPBE are single points on those structures. optB88-vdW is close kin to rev-vdW-DF2, so their agreement shows little, and RPBE has no dispersion, so it binds large fragments too weakly. A star marks what is adsorbed. Each fragment is alone in its cell on a clean face, where a film that grows is crowded and rough. Energies are electronic, with no zero-point energy unless they say so. The slab is Mo108N54, with its lowest 108 atoms held, in a cell of 1.62 nm² by 27.5 Å, with a dipole correction. Its k-mesh is 2×2 shifted for structures and 2×2 shifted for energies, which are extrapolated from a Gaussian smearing of 0.2 eV. Each energy had a search for lower electronic states. rev-vdW-DF2's also tested for a magnet, and the other methods have spin only where it found one. Free molecules and solids were relaxed in rev-vdW-DF2 too, in cells and meshes of their own, and each method has one cutoff for them and the slab. Atoms count as bonded within 1.22 times the sum of their covalent radii plus 0.1 Å, and hollows of different stacking aren't told apart. Wavenumbers are with the slab held still, so by the reduced mass the stretch of a bond to one of its atoms is too low, by up to about half where that atom is much the lighter.", "search": "The learned potential PET-MAD relaxed 112 starts, which were made by docking it at random sites. It then tried 96 changes to the lowest. Another learned potential relaxed 144 more starts. DFT relaxed 4 of the proposed structures.", "known_errors": ["Against 9 binding energies of H, O and small molecules on Ru, Rh and Ir, derived from measurements, the mean absolute error was 0.33 eV (29% of the mean size) in rev-vdW-DF2, 0.49 (43%) in r²SCAN+rVV10, 0.33 (29%) in optB88-vdW and 0.29 (25%) in RPBE. In rev-vdW-DF2, all of them were too strong. RPBE's error is mostly that of NH₃ and two alkanes, which it binds too weakly or not at all. In rev-vdW-DF2, 7 differences between them of over 0.2 eV (0.61 on average) were 25% off, and 100% had the right sign. So rev-vdW-DF2 missed our pass mark (0.2 eV and 25%, with differences under 50% off and 85% right in sign). Trends between faces are barely tested. No measured case had a halogen, a precursor or a large ligand, or was on Mo or a compound.", "In all 26 whole reactions that were checked against tabulated enthalpies (of metal halides, carbonyls and RuO₄), all four methods put the way from the gaseous precursor to the film too far uphill, by a mean 1.6 to 1.9 eV a molecule (47% to 57% of the mean size). Their spread doesn't show this error, and how it's shared among the steps is unknown.", "A random 75 early fragments were searched again, about three times as hard and from another seed. In rev-vdW-DF2 that found a state over 0.1 eV lower (3% of a mean formation energy) in 6 of them, by at most 0.8 eV. The larger ones among them had had about 50 to 65 starts on PET-MAD, where later ones have 112."], "first_starts_that_became_something_else_on_PET-MAD": {"Mo([CH]1[CH][CH][C]([CH]2[CH][CH][CH][CH]2)[CH]1)*": 7, "MoH(cyclo[CCHCHCHCH])2*": 4, "Mo(cyclo[CCCHCHCH])(Cp)* + H*": 2, "MoH(cyclo[CCCHCHCH])(Cp)*": 2, "others": 1}, "formation_energy_eV": {"reaction": "Mo(solid) + 10 CH4(g) → Mo(cyclo[CCHCHCHCH])(Cp)* + 15.5 H2(g)", "rev-vdW-DF2": 8.86, "r²SCAN+rVV10": 9.96, "optB88-vdW": 8.88, "RPBE": 12.57, "range": "3.71 eV, 37% of their mean size (1.10 eV without RPBE)", "signs": "agree"}, "in_rev-vdW-DF2": {"bonded": "Mo to 3 Mo and 1 N; C to 1 Mo (×3); C to 2 Mo (×2); H to 1 Mo (×2)", "bonds_to_the_slab_Å": {"Mo1–N(s)": [2.1], "Mo1–Mo(s)": [2.53, 2.67, 3.44], "C2–Mo(s)": [2.3], "C4–Mo(s)": [2.31, 2.34], "H5–Mo(s)": [2.09], "C6–Mo(s)": [2.28, 2.41], "H7–Mo(s)": [2.12], "C8–Mo(s)": [2.35], "C12–Mo(s)": [2.23]}, "own_bonds_Å": {"C2–C4": 1.46, "C4–H5": 1.15, "C4–C6": 1.48, "C6–C8": 1.46, "Mo1–C10": 2.23, "C2–C10": 1.49, "C8–C10": 1.48, "Mo1–C12": 2.42, "Mo1–C13": 2.3, "C12–C13": 1.46, "Mo1–C15": 2.3, "C13–C15": 1.44, "Mo1–C17": 2.32, "C15–C17": 1.42, "Mo1–C19": 2.34, "C12–C19": 1.45, "C17–C19": 1.43}, "bader_charge_e": -1.05, "bader_charges_e": {"Mo1": 0.93, "C2": -0.2, "C4": -0.28, "C6": -0.27, "C8": -0.21, "C10": -0.22, "C12": -0.39, "C13": -0.18, "C15": -0.15, "C17": -0.14, "C19": -0.15}, "work_function_eV": {"clean": 4.16, "with_it": 3.75}, "d_band_centre_of_the_bonded_atoms_when_clean_eV": -0.32, "largest_move_of_a_slab_atom_Å": 0.2, "wavenumbers_cm-1": "85 112 152 177 196 203 208 228 243 273 317 337 360 368 379 565 571 572 594 711 723 745 759 761 780 803 810 819 831 860 892 902 943 951 996 1003 1011 1034 1044 1063 1085 1142 1145 1216 1221 1255 1263 1294 1316 1354 1397 2438 2534 2968 3000 3073 3094 3116 3126 3138", "poses_and_their_eV_above_it_on_the_structures_mesh": [["Mo to 3 Mo and 1 N; C to 1 Mo (×3); C to 2 Mo (×2); H to 1 Mo (×2)", 0.0], ["Mo to 4 Mo and 1 N; C to 2 Mo (×2); C to 1 Mo (×3)", 0.3], ["Mo to 4 Mo; C to 2 Mo (×2); H to 1 Mo (×2); C to 1 Mo (×3)", 0.35], ["Mo to 4 Mo; C to 2 Mo; C to 1 Mo (×5)", 0.36]], "structure_Å": "Mo1 0.00 0.00 1.69; C2 -0.96 2.90 2.07; H3 -0.20 3.54 2.53; C4 -2.17 3.45 1.46; H5 -2.43 4.51 1.80; C6 -3.21 2.39 1.51; H7 -4.28 2.66 1.77; C8 -2.64 1.22 2.18; H9 -3.25 0.49 2.71; C10 -1.27 1.56 2.65; H11 -1.07 1.45 3.72; C12 1.19 -2.11 1.69; C13 1.97 -1.03 2.28; H14 2.99 -0.75 2.01; C15 1.34 -0.55 3.48; H16 1.73 0.23 4.15; C17 0.12 -1.26 3.64; H18 -0.61 -1.13 4.43; C19 0.02 -2.18 2.55; H20 -0.80 -2.88 2.41; Mo(s) -0.56 -1.35 -0.37; N(s) -0.58 0.84 -0.14; Mo(s) -2.78 0.87 -0.14; Mo(s) 1.69 0.77 -0.23; Mo(s) -0.61 2.93 -0.21; Mo(s) -2.63 4.94 -0.24; Mo(s) -4.72 2.88 -0.30; Mo(s) 1.54 -3.29 -0.17"}, "notes_on_the_results": {"doubts": ["It has a ring that lies on the slab, and holds its Mo by only one carbon, so it's well on the way to splitting."]}, "run_times": ["a search for a fragment's poses with the learned potential PET-MAD (182 atoms): 2,407 s on 16 vCPUs (AMD EPYC).", "relaxations with a learned potential, and not DFT (182 atoms): 22 s on one shared H100.", "rev-vdW-DF2 relaxation of a slab, 5 runs (162 to 182 atoms): 446 to 1,136 s each on 16 vCPUs (AMD EPYC, Intel Xeon).", "rev-vdW-DF2 single point on a slab, with a search for lower electronic states, 3 runs (162 to 182 atoms): 73 to 807 s each on 16 vCPUs (AMD EPYC, Intel Xeon).", "r²SCAN+rVV10 single point on a slab, with a search for lower electronic states, 2 runs (162 to 182 atoms): 229 to 529 s each on 16 vCPUs (AMD EPYC).", "optB88-vdW single point on a slab, with a search for lower electronic states, 2 runs (162 to 182 atoms): 88 to 165 s each on 16 vCPUs (Intel Xeon).", "RPBE single point on a slab, with a search for lower electronic states, 2 runs (162 to 182 atoms): 68 to 137 s each on 16 vCPUs (AMD EPYC, Intel Xeon).", "rev-vdW-DF2 force constants of an adsorbate by finite differences in the DFT code, 4 runs (182 atoms): 1,777 to 1,911 s each on 16 vCPUs (AMD EPYC, Intel Xeon)."]}